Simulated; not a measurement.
{"formula": "BeSiAsP", "space_group": "Cc", "property": "point defect", "of": {"defect": "As vacancy"}, "method": {"name": "DD-RSH-CAM supercell at one k-point, with the atoms held where r²SCAN left them after a search in PBEsol, and corrected for its size", "program": "VASP 6.6.1, with our DFT code for the band gap and the permittivities, and pydefect 0.10.1 for the correction", "known_error": "Seven anion vacancies' levels were 0.2 eV from measured ones on average."}, "notes": ["Charges from +3 to −1 were calculated, in a supercell of 48 atoms whose images lie 9.8 Å apart. There, at one mean-value k-point, away from Γ, VASP relaxed twelve defect structures with PBEsol, and then, with r²SCAN, the best at each charge that the defect held. A relaxation stops, often at its first step in the second functional, once it is predicted to gain under 4 meV more in the first or 8 meV in the second, and that gain is counted. One that runs out of steps may have up to 50 meV left. The size correction (after Kumagai and Oba) uses a static permittivity of 10.1 to 10.5 by axis.", "The remaining notes are on the crystal's structure and ground state.", "The gap in r²SCAN is typically 20 to 30% too narrow, by our tests."], "values": {"host_band_gap_eV": 1.76, "stable_charges": [1, 0, -1], "transition_levels": [{"charges": "+1/0", "above_valence_band_eV": 0.88, "below_conduction_band_eV": 0.88}, {"charges": "0/-1", "above_valence_band_eV": 1.51, "below_conduction_band_eV": 0.25}]}, "structure": {"cell": {"a": 7.39, "b": 7.39, "c": 6.372, "beta": 125.22}, "sites": [["Be", "4a", 0, 0.133, 0], ["Si", "4a", 0.0134, 0.3807, 0.4999], ["As", "4a", 0.1241, 0.1164, 0.7501], ["P", "4a", 0.1392, 0.3685, 0.2499]], "relaxed_in": "r²SCAN", "starting_structure": "a calculated one from the Open Quantum Materials Database"}, "ground_state": {"method": "r²SCAN", "program": "our DFT code", "energy_above_hull_meV_per_atom": 4, "magnetic_order": "none"}, "notes_on_the_results": {"notes": ["VASP then ran DD-RSH-CAM on three of the defect's structures and on the perfect cell, with the atoms held. Those are the states that were stable in r²SCAN or might become so, and the hybrid hasn't tested any other charge. The valence-band top is the perfect cell's highest level, moved by r²SCAN's step from its k-point to the true top, and the gap of 1.8 eV is DD-RSH-CAM's by our DFT code. DD-RSH-CAM's share of exact exchange falls from 100% at short range to 11% at long range, which is the inverse of the crystal's electronic permittivity, and is half way between at 0.4 Å.", "As the Fermi level rises through the gap, the defect's charge goes from +1 to 0, then −1. (+1/0) lies 0.88 eV above the valence-band top and 0.88 eV below the conduction-band bottom. (0/−1) lies 1.51 eV above the valence-band top and 0.25 eV below the conduction-band bottom.", "Counting from the valence-band top, the study from r²SCAN's energies, in HSE06's gap of 1.7 eV, has (+1/0) at 0.82 eV; (0/−1) at 1.51 eV. That puts (+1/0) 0.89 eV and (0/−1) 0.20 eV below HSE06's conduction-band bottom.", "At a charge of +1, its 2 nearest Be (at first 2.25 Å away) move about 0.35 Å outwards, and its 2 nearest Si (at first 2.35 Å away) move about 0.2 Å inwards. At a charge of 0, with one unpaired electron and 56% of the atoms' spin on two Si, its 2 nearest Be (at first 2.25 Å away) move about 0.3 Å outwards, and its 2 nearest Si (at first 2.35 Å away) move about 0.2 Å inwards. At a charge of −1, its 2 nearest Be (at first 2.25 Å away) move about 0.15 Å outwards, and its 2 nearest Si (at first 2.35 Å away) move about 0.3 Å inwards."]}, "run_times": {"this_property": ["Our DFT code, r²SCAN DFPT permittivity and Born charges with their ground state (8 atoms, 147 k-points, 686-point k-mesh for the density and further k-points of its own for the field's response): 62 s on 16 vCPUs (AMD EPYC).", "Our DFT code, RPA@r²SCAN dielectric matrix at one q-point with its ground state (8 atoms, 9 k-points, 1,276 empty bands, 150 eV screening cutoff): 39 s on 16 vCPUs (AMD EPYC).", "Our DFT code, DD-RSH-CAM single point (8 atoms, 5×5×5 k-mesh): 55 s on 16 vCPUs (AMD EPYC).", "Our DFT code, DD-RSH-CAM's screened stand-in single point with band energies, 2 runs (8 atoms, 5×5×5 k-mesh): 66 s (bands at 1 k-point) and 75 s (bands at 2 k-points) on 16 vCPUs (AMD EPYC).", "Our DFT code, r²SCAN single point (8 atoms, 75 k-points): 9 s on 4 vCPUs (AMD EPYC).", "Our DFT code, HSE06 single point with band energies, 2 runs (8 atoms, 5×5×5 k-mesh): 47 s (bands at 1 k-point) and 58 s (bands at 2 k-points) on 16 vCPUs (AMD EPYC).", "Our DFT code, r²SCAN single point with band energies (8 atoms, 128 k-points, bands at 4 k-points): 12 s on 4 vCPUs (AMD EPYC).", "Our DFT code, r²SCAN DFPT Γ-point phonons, permittivity and Born charges with their ground state (8 atoms, 147 k-points, 686-point k-mesh for the density and further k-points of its own for the field's response): 75 s on 16 vCPUs (AMD EPYC).", "pydefect, finite-size charge corrections, 13 runs: 2 to 3 s each on 4 vCPUs, summing to 28 s.", "Its runs, timed or not, include those on the perfect crystal, and the semilocal search for the defect's structures."]}}